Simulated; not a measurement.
{"formula": "InIBr", "space_group": "C2", "property": "relaxed structure and formation energy", "method": {"name": "r²SCAN+rVV10", "program": "dft"}, "notes": ["The values with spin–orbit coupling rest on a further run, with no atom moved. All the others leave it out.", "The hull is built from a list of measured and predicted phases of these elements, in the same method. Most of those were relaxed by a learned potential and then loosely by DFT, which in a few left the potential's cell as it was.", "A label such as In1 counts that element's sites, in the structure's order.", "The formation energy is relative to fcc In, solid I₂ and solid Br₂.", "The gap of a halide in r²SCAN+rVV10 is typically 25 to 35% too narrow, by our tests."], "caution": "Some of these results are doubtful; see the notes after them.", "values": {"formation_energy_eV_per_atom": -0.714, "energy_above_hull_meV_per_atom": 48, "cohesive_energy_eV_per_atom": 2.57, "band_gap_eV": 2.34, "gap_is_direct": false, "least_direct_gap_eV": 2.69, "density_g_per_cm3": 4.47, "volume_Å3_per_atom": 39.85, "magnetic_order": "none", "formation_energy_with_spin_orbit_eV_per_atom": -0.705, "band_gap_with_spin_orbit_eV": 2.28, "least_direct_gap_with_spin_orbit_eV": 2.51, "dimensions_of_bonding": 3, "is_polar": true, "nearest_neighbours_Å": {"In–Br": 2.54, "In–I": 2.72}, "neighbours": {"In1": "4 Br (2 at 3.35 and 2 at 3.71 Å) and 4 I (2 at 3.48 and 2 at 3.63 Å)", "In2": "2 Br at 2.54 Å and 2 I at 2.72 Å [InBr₂I₂ tetrahedron, angles 104 to 115°]", "I": "3 In (1 at 2.72, 1 at 3.48 and 1 at 3.63 Å)", "Br": "3 In (1 at 2.54, 1 at 3.35 and 1 at 3.71 Å)"}, "lowest_mixture_of_other_formulas": [{"formula": "In2I3", "space_group": "P2_12_12_1", "share_of_atoms": 0.556, "formation_energy_eV_per_atom": -0.566, "structure_is_by_analogy": true}, {"formula": "InBr3", "space_group": "C2/m", "share_of_atoms": 0.444, "formation_energy_eV_per_atom": -1.007, "structure_is_from": "the Materials Project"}], "energy_above_that_mixture_meV_per_atom": 48}, "structure": {"cell": {"a": 10.873, "b": 7.976, "c": 6.895, "beta": 126.9}, "sites": [["In", "2a", 0, -0.0434, 0], ["In", "2b", 0, 0.5, 0.5], ["I", "4c", 0.1672, 0.3182, 0.9162], ["Br", "4c", 0.1757, 0.6782, 0.4551]], "relaxed_in": "r²SCAN+rVV10", "before_relaxation": {"source": "a calculated one from the Alexandria database", "space_group": "C2", "cell": {"a": 11.221, "b": 8.551, "c": 7.582, "beta": 128.8}, "sites": [["In", "2a", 0, 0, 0], ["In", "2b", 0, 0.4534, 0.5], ["I", "4c", 0.1755, 0.2803, 0.8929], ["Br", "4c", 0.1854, 0.6256, 0.4968]]}}, "notes_on_the_results": {"notes": ["DFT reaches this structure both by itself and after a learned potential has taken the relaxation's first steps. No distortion of lower symmetry was looked for, except any that an order of spins or orbitals brings, so the crystal may be unstable against one.", "The crystal's relaxation moved far from the starting structure.", "Through its 4 I and 4 Br, In1 shares edges with 2 In, and corners with 12 In. Through its 2 I and 2 Br, In2 shares edges with 2 In, and corners with 4 In (In–Br/I–In 116 to 121°).", "Another structure of this formula, one from Alexandria in space group C2 too but with its atoms arranged differently, lies 7 meV per atom below the crystal. That structure has a formation energy of −0.721 eV per atom and 39.9 Å³ per atom, and is listed with 6 atoms in its primitive cell. On its own mesh of k-points, that structure's gap is 2.2 eV in r²SCAN+rVV10.", "No moments survive from a start with parallel spins.", "The band gap is indirect, from the zone-boundary point k = (1, 0, 0) to a point near k = (0.22, 0.44, 0.33). The least direct gap lies at a point near k = (0.77, 0, −0.58). Here k is in the reciprocal axes of the conventional cell."], "on_the_method": {"known_error": "On compounds with a large volume per atom in our tests, it missed measured formation enthalpies by 0.06 eV per atom and volumes by 1.7% on average. Its competing phases and elements may have used any of our builds. Put on one zero, their energies agreed within 0.13 meV per atom in nine of ten, but about one magnetic run in fifty ended in another state."}}, "run_times": {"relaxation_and_ground_state": ["The learned potential PET-MAD, first guess at the structure, which DFT may not use (6 atoms): 10 s on 4 vCPUs (Intel Xeon).", "r²SCAN+rVV10 single point, 3 runs (6 atoms): from 12 s (3×3×3 k-mesh) to 34 s (32 k-points, spin-polarised) on 4 vCPUs (Intel Xeon), summing to 78 s.", "r²SCAN+rVV10 relaxation, 3 runs (6 atoms): from 22 s (3×3×3 k-mesh, 6 steps) to 50 s (45 k-points, 11 steps) on 4 vCPUs (Intel Xeon), summing to 97 s.", "r²SCAN+rVV10 relaxation (6 atoms, 180 k-points, 2 steps): 10 s on 16 vCPUs (Intel Xeon).", "r²SCAN+rVV10 single point with band energies, 4 runs (6 atoms, 48 k-points): from 17 s (bands at 31 k-points) to 26 s (bands at 30 k-points) on 4 vCPUs (Intel Xeon), summing to 88 s.", "r²SCAN+rVV10+SOC single point with band energies (6 atoms, 3×3×3 k-mesh, bands at 14 k-points): 11 s on 16 vCPUs (Intel Xeon).", "Together these used 24 vCPU-minutes."]}}